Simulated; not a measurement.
{"formula": "Ca2(CN2)F2", "space_group": "P-3m1", "property": "large polarons", "method": {"name": "r²SCAN, by Fröhlich's model and Feynman's solution of it, from the band masses, the Born charges and the vibrations at Γ", "program": "dft", "known_error": "In our tests on six simple semiconductors and halides, the electrons' coupling lay within 20% of the value that follows from measurements in five (listed by Devreese, arXiv:cond-mat/0004497) and was half of it in CuCl (whose measured phonon we took from memory), and holes, edges of d or f bands and compounds of Pb, Bi or Po weren't tested."}, "notes": ["Masses are in electron masses, at the polar phonons' energy from each band edge, and α is the Fröhlich coupling. The model leaves out short-range forces, which can trap a carrier whatever its α.", "The remaining notes are on the crystal's structure and ground state.", "The gap in r²SCAN is typically 20 to 30% too narrow, by our tests."], "caution": "Some of these results are doubtful; see the notes after them.", "structure": {"cell": {"a": 3.751, "c": 8.11}, "sites": [["Ca", "2d", "1/3", "2/3", 0.3005], ["C", "1a", 0, 0, 0], ["N", "2c", 0, 0, 0.1514], ["F", "2d", "1/3", "2/3", 0.5953]], "relaxed_in": "r²SCAN", "starting_structure": "a calculated one, made by putting other elements into a structure from the Materials Project or the Crystallography Open Database and relaxing it with the learned potential PET-OMat"}, "values": {"electron_frohlich_coupling": 3.03, "electron_polaron_binding_meV": 184, "electron_polaron_mass_m_e": 1.3, "hole_frohlich_coupling": 10.2, "hole_polaron_binding_meV": null, "hole_polaron_mass_m_e": null, "mean_longitudinal_polar_phonon_meV": 58}, "ground_state": {"method": "r²SCAN", "program": "dft", "energy_above_hull_meV_per_atom": 11, "magnetic_order": "none"}, "notes_on_the_results": {"notes": ["ε∞ is 2.64 and ε₀ is 7.14, and 1/ε∞ − 1/ε₀, as a mean over directions, is 0.239. The longitudinal polar modes that screen most lie at about 54 meV.", "Electrons, at Γ: the conductivity mass is 0.65, and α uses ⟨√m⟩² = 0.68. Summed over the polar modes, α is 3.03, and with a mean phonon of 58 meV the length √(ħ/2mω) is 9.8 Å. The polaron is bound by 184 meV, and its mass is 1.3.", "Holes, at Γ: the conductivity mass is 8.4, and α uses ⟨√m⟩² = 7.9, over 2 bands. Summed over the polar modes, α is 10.20, and with a mean phonon of 59 meV the length √(ħ/2mω) is 2.9 Å. The polaron is bound by 817 meV, and its mass is 4000. With the band's anisotropy, the coupling is taken to add to the polaron's mass as α = 13.37 would in a round band. The bands' mixing, which is left out, would make the polaron heavier. By direction and band, the masses run from about 1.8 to 190 or more, so one mass stands for them only roughly. The polaron's binding and mass count as no value, since so strongly coupled a carrier may well trap itself and hop, which a large polaron's model doesn't describe."]}, "run_times": {"this_property": ["r²SCAN DFPT Γ-point phonons, permittivity and Born charges with their ground state (7 atoms, 108 k-points, further k-points of its own for the field's response): 15 s on 4 vCPUs (Intel Xeon).", "r²SCAN single point with band energies (7 atoms, 108 k-points, bands at 56 k-points): 4 s on 4 vCPUs (Intel Xeon).", "Together these used 76 vCPU-seconds."]}}